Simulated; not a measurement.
{"formula": "GdAcO3", "space_group": "Pnma", "property": "electric field gradients and quadrupole couplings", "method": {"name": "r²SCAN", "program": "dft", "known_error": "In our tests on 74 crystals, none a known magnet or with a U, 83 quadrupole couplings lay typically 10% from the measured ones, but small ones can be far off, and in four salts with nearly degenerate d orbitals Fe's Mössbauer splittings were mostly 1.6 to 3 times too large."}, "notes": ["The gradients are for atoms at rest. Vzz is the tensor's principal value of largest size. A coupling is the size of eQVzz/h, for the isotope's tabulated quadrupole moment Q (Stone, IAEA, INDC(NDS)-0833, 2021). A site's number counts its element's sites in the structure's order.", "Spin–orbit coupling is left out, which can move the gradients at and beside Gd. In our tests it moved some heavy elements' by next to nothing, and Bi's in Bi₂Se₃ by over half.", "The gradient at Gd is less sure than the known error says: in our tests on three metals, Gd's was 0.4 to 1.6 times the measured one.", "We haven't compared a gradient at Ac with measurement, so the known error doesn't cover it.", "The gradients are those of the magnetic state, whose order, uneven filling of the orbitals or slight distortion can give a site a gradient or an asymmetry that the structure's symmetry forbids. Where it makes a site's atoms differ, the largest is given. An NQR line leaves out the hyperfine field of that order, which would split it.", "The remaining notes are on the crystal's structure and ground state.", "The gap in r²SCAN is typically 20 to 30% too narrow, by our tests.", "r²SCAN can choose the wrong magnetic order, or give one to a crystal that really has none."], "caution": "Some of these results are doubtful; see the notes after them.", "values": {"sites": {"Gd": {"Vzz_1e21_V_per_m2": 6.17, "asymmetry": 0.6, "isotope": "155Gd", "quadrupole_coupling_size_MHz": 189, "highest_NQR_line_MHz": 100}, "Ac": {"Vzz_1e21_V_per_m2": -32.7, "asymmetry": 0.54}, "O1": {"Vzz_1e21_V_per_m2": -0.76, "asymmetry": 0.99, "isotope": "17O", "quadrupole_coupling_size_MHz": 0.471, "highest_NQR_line_MHz": 0.125}, "O2": {"Vzz_1e21_V_per_m2": 2.68, "asymmetry": 0.35, "Vzz_axis": "at 88° to its shortest bond (to Gd)", "isotope": "17O", "quadrupole_coupling_size_MHz": 1.66, "highest_NQR_line_MHz": 0.487}}}, "structure": {"cell": {"a": 6.252, "b": 8.724, "c": 6.063}, "sites": [["Gd", "4a", 0, 0, 0], ["Ac", "4c", 0.0491, 0.25, 0.4851], ["O", "4c", 0.4457, 0.25, 0.622], ["O", "8d", 0.1972, 0.5656, 0.696]], "relaxed_in": "r²SCAN", "starting_structure": "a calculated one from the Open Quantum Materials Database"}, "ground_state": {"method": "r²SCAN", "program": "dft", "energy_above_hull_meV_per_atom": 8, "magnetic_order": "antiferromagnetic", "kind_of_order_is_decided_in_this_method": false}, "notes_on_the_results": {"notes": ["By Löwdin's projections, O1's p orbital along the axis of Vzz holds 1.64 electrons, and the two across it 1.64 each on average; O2's p orbital along the axis of Vzz holds 1.62 electrons, and the two across it 1.65 each on average. These counts move charge from anions to cations, so they compare only between sites with like neighbours, and to about 0.03 electron. In our tests an imbalance of under 0.2 electron followed the gradient poorly.", "Where the asymmetry is near 1, Vzz's sign and axis say little.", "The remaining notes are on the crystal's structure and ground state.", "The magnetic order is undecided, since the lowest states are too close to rank with confidence.", "The gap depends on the order: in r²SCAN and on the same k-points, another state, with a net moment of 3.5 μB per formula unit, has a gap that is 0.26 eV narrower."]}, "run_times": {"this_property": ["r²SCAN single point with electric field gradients (20 atoms, 120 k-points, spin-polarised): 78 s on 16 vCPUs (Intel Xeon).", "r²SCAN single point (20 atoms, 120 k-points, spin-polarised): 58 s on 16 vCPUs (Intel Xeon).", "Together these used 36 vCPU-minutes."]}}